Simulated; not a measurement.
{"formula": "Rb4FeS4", "space_group": "P4_2/nmc", "property": "effective masses", "method": {"name": "r²SCAN+rVV10 without spin–orbit coupling or phonons, as the bare bands' conductivity masses, averaged over each edge's carriers at 300 K", "program": "The DFT code and BoltzTraP2 26.3.1"}, "notes": ["A carrier's mass is the harmonic mean over directions.", "The distance to the next band is the least at one k-point, among the states within 0.1 eV of the edge.", "A density-of-states mass is that of one band with both spins which would hold as many carriers.", "Spin–orbit coupling splits a degenerate valence top, and can make the holes' density-of-states mass lighter.", "The moments are held in their order, which a real crystal may have lost at 300 K. Another order, even of nearly the same energy, can halve or double a heavy mass.", "The remaining notes are on the crystal's structure and ground state.", "r²SCAN+rVV10 can choose the wrong magnetic order, or give one to a crystal that really has none."], "caution": "Some of these results are doubtful; see the notes after them.", "structure": {"origin_choice": 2, "cell": {"a": 9.16, "c": 6.708}, "sites": [["Rb", "8g", 0.25, 0.0252, 0.597], ["Fe", "2a", 0.75, 0.25, 0.75], ["S", "8g", 0.25, 0.5411, 0.0871]], "relaxed_in": "r²SCAN+rVV10", "starting_structure": "a calculated one from the Alexandria database"}, "values": {"electron_mass_mₑ": 3.5, "electron_masses_by_direction_mₑ": {"in the ab plane": 3.8, "along c": 3.0}, "electron_density_of_states_mass_mₑ": 2.5, "effective_density_of_conduction_states_at_300_K_per_cm3": 1e+20, "conduction_bottom_at": "Z", "distance_to_the_next_conduction_band_of_its_spin_eV": 0.0, "distance_to_the_conduction_bottom_of_the_other_spin_eV": 1.14, "hole_mass_mₑ": 2.6, "hole_masses_by_direction_mₑ": {"in the ab plane": 2.2, "along c": 4.5}, "hole_density_of_states_mass_mₑ": 4.0, "effective_density_of_valence_states_at_300_K_per_cm3": 2e+20, "valence_top_at": "Γ", "distance_to_the_next_valence_band_of_its_spin_eV": 0.0, "distance_to_the_valence_top_of_the_other_spin_eV": 0.35}, "ground_state": {"method": "r²SCAN+rVV10", "program": "dft", "energy_above_hull_meV_per_atom": 69, "magnetic_order": "ferromagnetic"}, "notes_on_the_results": {"notes": ["Two bands of one spin meet at the conduction bottom, to within 5 meV.", "Two bands of one spin meet at the valence top, to within 5 meV.", "The gap of these bands, 0.20 eV, is well under HSE06's, 0.70, but HSE06 can overstate the gaps of such compounds, so either may be the nearer.", "The real crystal may be a metal, without these band edges.", "The remaining notes are on the crystal's structure and ground state.", "Calculated moments can open a gap as narrow as this crystal's in one that is really a metal, as r²SCAN's do in TaSe₂, though a real gap may also be wider."], "on_the_method": {"known_error": "We have no test on magnets or on bands as narrow as its electrons', whose masses depend strongly on the functional, and whose real carriers often hop as small polarons."}}, "run_times": {"this_property": ["r²SCAN+rVV10 single point with band energies, 7 runs (18 atoms, 96 k-points, spin-polarised): from 12 s (bands at 2 k-points) to 66 s (bands at 246 k-points) on 16 vCPUs, summing to 4.7 min.", "BoltzTraP2, band interpolation and Boltzmann transport (18 atoms, 10 bands, 447 irreducible k-points): 7 s on 4 vCPUs (AMD EPYC).", "Together these used 76 vCPU-minutes."]}}